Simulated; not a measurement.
{"molecule": "SbO2Br", "what": "The cross section and rate for the ionisation of bromodioxoantimony by electrons, with its polarisability, in the gas", "formula": "BrO2Sb", "about": "Each species is calculated as one molecule in vacuum, in its lowest form found. Molecules are chosen to fill series, and some have never been made.", "series": ["The ions of MO2Br, in the gas", "The ions of SbO2X, in the gas", "The ions of SbOₙBr, in the gas"], "method": {"structure": "The lowest form found of the neutral, a singlet, from starts that the learned potential OrbMol-v2 proposed. It was relaxed in ωB97X-D3(BJ), in PySCF.", "cross_section": "The binary-encounter-Bethe (BEB) model of Kim and Rudd (Phys. Rev. A 50, 3954), a formula with no fitted constant, on the binding and kinetic energies of Hartree–Fock orbitals from PySCF 2.15.1. Those are in def2-TZVP. The level with the largest share (40%) of the orbital that ωB97X-D3(BJ)'s ion lacks is moved to ωB97M-V's vertical ionisation energy, as is any that lies above that, and the others keep Hartree–Fock's energies, which are often too deep. The rates depend strongly on those levels, so they're rougher than the peak. It's the total over all the ions that a collision gives, but leaves out excitation followed by autoionisation. Orbitals of like energies are listed together. Atoms beyond Ne have that basis uncontracted, and SBKJC core potentials, after Huo and Kim (Chem. Phys. Lett. 319, 576). Ionisation from those cores is left out.", "on_G₀W₀'s_levels": "The same sum, on ωB97X-D3(BJ)'s orbitals in that basis, with their binding energies from PySCF's G₀W₀ (density-fitted, by analytic continuation), and with no level moved. Each estimates a band of the photoelectron spectrum, without spin–orbit coupling, though beyond about 20 eV a real band often breaks up into satellites. Levels that DFT puts deeper than 40 eV only keep DFT's energies, and are marked so. A level's make-up is Löwdin's, in the free atoms' orbitals.", "dipole_and_polarisability": "ωB97M-V without its VV10 term, in PySCF, with all electrons in x2c-TZVPPall and diffuse functions. The polarisability is the electronic part alone, from the dipole in small static fields."}, "checks_against_measurements": ["On 13 measured peak cross sections of main-group molecules (etchants, CO2 and halides of Si, Ga, Ge and Sn), BEB on Hartree–Fock's levels is off by a mean of 1.54 Å² (20.6%), and it misses the limits that were set beforehand (20% in values, 50% in their differences, and 85% of those with the right sign). Its mean signed error is -9.8%, and its largest is 3.71 Å². Its differences between related molecules are 38% off, and 10 of the 11 that are clearly not zero have the right sign. On those 13, BEB on G₀W₀'s levels is off by 22.7%, and misses the limits too. On 7 more (alcohols, oxides of nitrogen and C2H2), which are too few to judge, the two are off by 12.5% and 20.6%, or 16.1% and 19.5% with a rough value for SiMe4.", "The rates, and the cross sections away from the peak, aren't checked.", "On 240 measured photoelectron bands up to 20 eV, of 50 small closed-shell molecules with no metal (matched in order), G₀W₀ is off by a mean of 0.24 eV (1.6%) and at most 1.0 eV, which passes the limit of 3% that was set beforehand. On 58 measured first bands of closed shells, many with heavy atoms, G₀W₀ is off by a mean of 0.15 eV (1.3%) and at most 0.5 eV, which passes the limit of 3% that was set beforehand. Radicals' aren't checked.", "On 16 measured polarisabilities (of hydrides, halides, three metallocenes and OsO4), ωB97M-V is off by a mean of 0.31 Å³ (3.6%), which passes the limit of 6% that was set beforehand, as do its trends. It had no case like this one, so this counts as unchecked."], "vertical_ionisation_energy_eV": {"ωB97M-V": 11.15, "PBE0-D3(BJ)": 11.04, "r²SCAN-D4": 10.91, "B2GP-PLYP-D3(BJ)": 11.3, "CCSD(T)": 11.27}, "Hartree–Fock_orbitals_[binding_eV,kinetic_eV,electrons]": [[12.9, 24.8, 4], [12.9, 56.6, 2], [13.0, 45.7, 2], [13.3, 59.2, 2, "moved to the ionisation energy"], [14.7, 39.5, 2], [14.7, 47.1, 2], [15.5, 38.5, 2], [19.5, 31.6, 2], [29.7, 13.9, 2], [34.7, 71.7, 4], [560.0, 794.8, 4]], "BEB_cross_section_Å²": {"12 eV": 0.0571, "15 eV": 0.861, "20 eV": 3.05, "30 eV": 6.15, "50 eV": 8.81, "70 eV": 9.49, "100 eV": 9.37, "200 eV": 7.59, "500 eV": 4.52, "1000 eV": 2.75}, "its_peak": {"eV": 79, "Å²": 9.54}, "BEB_rate_coefficient_for_Maxwellian_electrons_m³_per_s": {"kT = 2 eV": {"value": 1.2e-16, "with_the_methods'_highest_and_lowest_ionisation_energies": [1.1e-16, 1.2e-16]}, "kT = 3 eV": {"value": 1.3e-15, "with_the_methods'_highest_and_lowest_ionisation_energies": [1.3e-15, 1.3e-15]}, "kT = 5 eV": {"value": 1e-14, "with_the_methods'_highest_and_lowest_ionisation_energies": [1e-14, 1e-14]}, "kT = 10 eV": {"value": 6e-14, "with_the_methods'_highest_and_lowest_ionisation_energies": [6e-14, 6.1e-14]}}, "on_G₀W₀'s_levels": {"G₀W₀_levels_[binding_eV,kinetic_eV,electrons,make-up]": [[11.5, 57.8, 4, "92% O 2p"], [11.6, 51.2, 2, "75% O 2p, 23% Br 4p"], [12.1, 29.7, 4, "72% Br 4p, 26% O 2p"], [13.4, 33.5, 2, "46% O 2p, 31% Sb 5p"], [13.5, 49.0, 2, "68% O 2p"], [14.2, 35.3, 2, "43% O 2p, 30% Br 4p"], [17.8, 33.3, 2, "34% Sb 5s, 23% O 2p"], [25.6, 15.4, 2, "85% Br 4s"], [28.7, 76.3, 2, "80% O 2s"], [29.4, 65.1, 2, "73% O 2s, 20% Sb 5s"], [523.6, 794.0, 4, "100% O 1s", "DFT's"]], "BEB_cross_section_Å²": {"12 eV": 0.0922, "15 eV": 1.43, "20 eV": 3.94, "30 eV": 7.31, "50 eV": 10.2, "70 eV": 10.8, "100 eV": 10.6, "200 eV": 8.47, "500 eV": 5.01, "1000 eV": 3.04}, "its_peak": {"eV": 76, "Å²": 10.8}, "BEB_rate_coefficient_for_Maxwellian_electrons_m³_per_s": {"kT = 2 eV": 1.8e-16, "kT = 3 eV": 1.8e-15, "kT = 5 eV": 1.3e-14, "kT = 10 eV": 7.3e-14}, "agreement": "Its first level, at 11.45 eV, is 3% above ωB97M-V's vertical ionisation energy without its spin–orbit shift. Its peak is 14% above that on Hartree–Fock's levels, and its rate at kT = 3 eV is 42% above theirs."}, "in_ωB97M-V": {"dipole_moment_D": 2.13, "mean_polarisability_Å³": 9.9}, "atoms_in_ωB97X-D3(BJ)_Å": "Sb 0.000 0.000 0.000; O -0.451 -0.327 -1.696; O 1.145 1.076 0.848; Br -1.267 -1.371 1.552", "run_times": ["ωB97X-D3(BJ) relaxations of a neutral species, with its vibrations, and its single points in four functionals and with spin–orbit coupling, and its ions at that structure, its Hartree–Fock orbitals and its dipole in small fields, in PySCF (4 atoms): 453 s on 4 vCPUs (AMD EPYC).", "ωB97X-D3(BJ) single points of a neutral and its cation, with the neutral's Hartree–Fock orbitals and G0W0 levels, in PySCF (4 atoms): 54 s on 4 vCPUs (Intel Xeon)."]}